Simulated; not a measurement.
{"formula": "C18H12N6NiS4", "space_group": "P-1", "property": "effective masses", "method": {"name": "r²SCAN+rVV10 without spin–orbit coupling or phonons, as the bare bands' conductivity masses, averaged over each edge's carriers at 300 K", "program": "The DFT code and BoltzTraP2 26.3.1"}, "notes": ["A carrier's mass is the harmonic mean over directions.", "The distance to the next band is the least at one k-point, among the states within 0.1 eV of the edge.", "A density-of-states mass gives the effective density of states at 300 K, and can lie under the conductivity mass where a band isn't parabolic.", "Coordinates of k are in the reciprocal axes of the conventional cell."], "caution": "Some of these results are doubtful; see the notes after them.", "values": {"electron_mass_mₑ": 8.9, "electron_masses_by_direction_mₑ": {"at 12° from the normal to the bc plane": 4.7, "at 13° from c": 16, "at 19° from the normal to the ac plane": 17}, "electron_density_of_states_mass_mₑ": 8.3, "effective_density_of_conduction_states_at_300_K_per_cm3": 6e+20, "conduction_bottom_at": "zone-boundary point k = (0, 0.5, −0.5)", "distance_to_the_next_conduction_band_eV": 0.0, "hole_mass_mₑ": 27, "hole_masses_by_direction_mₑ": {"at 21° from [10−1]": 19, "at 20° from [111]": 26, "at 14° from [1−11]": 43}, "hole_density_of_states_mass_mₑ": 11, "effective_density_of_valence_states_at_300_K_per_cm3": 8.9e+20, "valence_top_at": "zone-boundary point k = (0.5, 0, −0.5)", "distance_to_the_next_valence_band_eV": 0.83}, "structure": {"cell": {"a": 7.321, "b": 8.87, "c": 9.236, "alpha": 115.4, "beta": 94.58, "gamma": 108.25}, "sites": [["Ni", "1a", 0, 0, 0], ["C", "2i", 0.1475, 0.4809, 0.2717], ["C", "2i", 0.1877, 0.7797, 0.4571], ["C", "2i", 0.2178, 0.4582, 0.4008], ["C", "2i", 0.2594, 0.763, 0.5897], ["C", "2i", 0.2611, 0.191, 0.8368], ["C", "2i", 0.2746, 0.6007, 0.561], ["C", "2i", 0.3173, 0.2546, 0.725], ["C", "2i", 0.3978, 0.2066, 0.9592], ["C", "2i", 0.398, 0.6958, 0.0113], ["N", "2i", 0.1343, 0.6391, 0.3037], ["N", "2i", 0.2304, 0.6106, 0.985], ["N", "2i", 0.3568, 0.299, 0.6262], ["H", "2i", 0.0824, 0.6525, 0.2055], ["H", "2i", 0.0993, 0.3777, 0.1429], ["H", "2i", 0.1702, 0.8999, 0.4663], ["H", "2i", 0.2289, 0.3312, 0.376], ["H", "2i", 0.3022, 0.875, 0.7138], ["H", "2i", 0.3314, 0.5841, 0.6627], ["S", "2i", 0.0098, 0.0779, 0.8088], ["S", "2i", 0.3191, 0.1047, 0.0785]], "relaxed_in": "r²SCAN+rVV10", "starting_structure": "a measured one from the Crystallography Open Database"}, "ground_state": {"method": "r²SCAN+rVV10", "program": "dft", "energy_above_hull_meV_per_atom": 286, "magnetic_order": "none"}, "notes_on_the_results": {"notes": ["The gap of these bands, 1.19 eV, is well under HSE06's with spin–orbit coupling, 2.09, so their edges may be other states than the real ones, or have other shapes.", "The remaining notes are on the crystal's structure and ground state.", "In our tests on crystals of molecules, so narrow a gap in r²SCAN+rVV10 was typically 40 to 50% narrower than HSE06's."], "on_the_method": {"known_error": "We have no test on crystals of molecules or on bands as narrow as its electrons' and holes', whose masses depend strongly on the functional, and whose real carriers often hop as small polarons."}}, "run_times": {"this_property": ["r²SCAN+rVV10 single point with band energies, 6 runs (41 atoms, 24 k-points): from 7 s (bands at 1 k-point) to 39 s (bands at 320 k-points) on 16 vCPUs (AMD EPYC), summing to 2.0 min.", "BoltzTraP2, band interpolation and Boltzmann transport (41 atoms, 6 bands, 341 irreducible k-points): 5 s on 4 vCPUs (AMD EPYC).", "Together these used 33 vCPU-minutes."]}}